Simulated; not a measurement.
{"material": "amorphous Si₅₂Al₄₈ oxide", "nominal_atomic_percent": {"Al": 17.39, "O": 63.77, "Si": 18.84}, "how_its_cells_were_made": "The learned potential PET-MAD-S 1.6 cooled 6 melts of about 101 atoms (starting temperature 3700 to 4500 K) at 81 to 99 K/ps, with its pressure corrected to DFT's, to 45% of their starting temperature, and then to 300 K in a few ps. VASP, in r²SCAN+rVV10 without spin, then relaxed each glass's atoms and volume at 0 K. Springs kept the hot anions from pairing. So fast a quench leaves more disorder than a real glass has, and the composition may really crystallise or unmix.", "cell": "Number 1 of 6. One cell's values scatter about the glass's.", "atoms_in_the_cell": {"Al": 18, "O": 65, "Si": 19}, "structure": {"method": "A learned potential's quench, last relaxed in r²SCAN+rVV10 by our DFT code.", "cubic_cell_side_angstrom": 10.675, "positions_angstrom": {"Al": [[4.19, 9.27, 7.33], [9.1, 2.54, 1.52], [1.38, 9.35, 0.26], [4.14, 0.19, 10.24], [6.95, 4.16, 10.29], [6.46, 9.59, 9.26], [6.24, 9.7, 1.98], [5.19, 2.34, 8.4], [6.55, 1.18, 0.32], [6.79, 4.87, 7.26], [7.81, 1.79, 8.18], [0.94, 4.11, 2.62], [6.74, 0.07, 6.31], [10.62, 7.83, 8.54], [10.47, 1.32, 3.5], [1.9, 8.21, 6.11], [0.89, 5.48, 7.97], [3.11, 7.73, 1.75]], "O": [[7.05, 6.82, 1.3], [4.53, 7.48, 0.85], [3.4, 1.21, 1.25], [8.35, 5.2, 10.26], [4.15, 7.52, 7.56], [0.36, 0.19, 7.17], [7.33, 6.5, 6.93], [7.4, 0.53, 9.52], [6.37, 0.88, 2.17], [9.73, 7.02, 0.96], [5.07, 1.76, 10.09], [1.06, 7.2, 7.35], [3.26, 8.66, 5.09], [7.86, 2.73, 3.24], [10.42, 4.83, 6.87], [1.16, 1.3, 9.16], [3.55, 2.74, 8.06], [8.63, 4.86, 2.08], [7.83, 9.5, 1.29], [5.66, 5.35, 10.32], [9.97, 0.14, 4.86], [6.63, 3.48, 8.68], [5.08, 10.03, 5.91], [1.66, 7.57, 0.62], [4.86, 3.54, 1.87], [7.95, 3.69, 6.62], [9.46, 2.39, 8.44], [5.39, 9.0, 3.34], [2.36, 3.19, 2.36], [3.77, 0.25, 3.73], [2.43, 9.65, 7.36], [9.23, 0.81, 2.27], [9.04, 4.73, 4.62], [0.55, 8.51, 5.1], [9.0, 8.01, 8.24], [0.31, 6.32, 9.49], [3.13, 3.62, 10.52], [6.91, 9.24, 7.44], [5.48, 2.5, 4.17], [5.55, 10.15, 0.39], [10.1, 2.44, 5.67], [8.43, 0.65, 6.89], [6.4, 7.91, 9.7], [5.07, 5.0, 6.97], [10.57, 9.78, 0.95], [2.55, 10.23, 9.9], [2.91, 6.79, 3.14], [10.3, 2.59, 0.24], [9.45, 8.96, 3.19], [10.33, 2.95, 2.85], [4.83, 10.15, 8.7], [8.59, 8.56, 5.65], [2.85, 6.22, 5.81], [3.93, 4.61, 4.2], [7.11, 0.47, 4.63], [0.84, 5.09, 1.19], [2.65, 9.5, 1.75], [0.56, 9.27, 9.24], [7.51, 2.71, 0.55], [1.31, 0.69, 3.06], [6.19, 1.46, 7.3], [1.27, 4.98, 4.09], [2.77, 5.25, 8.22], [1.06, 3.76, 8.9], [6.46, 4.87, 3.62]], "Si": [[3.46, 2.92, 1.28], [9.91, 0.93, 6.34], [2.7, 5.66, 4.24], [6.7, 1.59, 3.61], [0.49, 6.42, 0.46], [9.28, 9.86, 1.85], [5.85, 6.89, 0.14], [9.43, 3.95, 6.01], [7.99, 4.38, 3.48], [1.42, 10.48, 8.45], [5.13, 3.92, 3.45], [0.05, 2.46, 9.41], [8.43, 6.06, 0.94], [9.82, 9.1, 4.73], [7.93, 7.97, 7.06], [4.39, 9.6, 4.47], [2.72, 3.73, 8.98], [2.73, 0.29, 2.51], [3.86, 6.03, 7.11]]}}, "density": {"method": "The volume that VASP's r²SCAN+rVV10 gave after the learned potential's quench.", "known_error": "It was 4% from the measured density (root mean square) in 45 oxide glasses and dense films.", "g_per_cm3": 2.81}, "thermal_conductivity": {"method": "Calculated by the harmonic theory of Allen and Feldman, in r²SCAN+rVV10 without spin, by our plane-wave PAW DFT code. That relaxed the cell's atoms again at its volume, to 0.003 eV/Å, and found its force constants by perturbation theory, at 500 eV and Γ. They were interpolated to 4×4×4 wavevectors, with the long-ranged forces of the Born charges. A mode's diffusivity sums its couplings to the others by the heat flux, and we gave that sum's delta function a Gaussian's standard deviation of 1.5 meV, which is four spacings of the lower half of the modes. The modes have Bose–Einstein statistics, and the structure is frozen at every temperature. Anharmonicity, the long free paths of sound waves, any electrons' heat and a film's interfaces are left out.", "known_error": "It usually reads low, and it failed its check on films. For about 55 bulk oxide glasses at room temperature, it gave a median 0.8 of the measured value, and 0.65 to 1.1 for eight in ten. About a quarter of those were measured as diffusivities, which we multiplied by our own heat capacities. For 19 oxide and nitride films the median was 0.8 too, but that range was 0.5 to 1.6, and it predicted the changes between one laboratory's films no better than assuming none. In–Zn and In–Ga–Zn oxides read 0.45 to 0.75, and no oxide of Hf or Zr could be checked. Other temperatures are nearly unchecked, and the cold values can be much lower still, as Si₃N₄'s was at 100 K.", "at_300_k_w_per_m_k": 1.18, "along_x_y_and_z_at_300_k_w_per_m_k": [1.25, 1.14, 1.17], "by_temperature_w_per_m_k": {"100 K": 0.505, "150 K": 0.755, "200 K": 0.942, "250 K": 1.08, "300 K": 1.18, "400 K": 1.32, "500 K": 1.4, "600 K": 1.46}}, "dielectric_response": {"method": "Perturbation theory in r²SCAN+rVV10 by our DFT code, on a shifted 2×2×2 mesh, with the ions' part from the harmonic modes at Γ. One soft mode can dominate that part in a cell.", "known_error": "These weren't themselves checked against measurements. In 356 oxide cells both constants were a median 2% above those of a method in VASP, whose static constant erred by about 25% against measured oxides. That one was 1.6 to 1.8 times too high for five of nine films with much La or Zr, and only 0.4 to 0.6 of the four highest measured constants, those of Nb₂O₅, SrTa₂O₆, LaLuO₃ and a bismuth borate.", "electronic_dielectric_constant": 2.55, "static_dielectric_constant": 6.86, "mean_born_charges_e": {"Al": 2.82, "O": -1.73, "Si": 3.26}}, "run_times": ["r²SCAN+rVV10 relaxation, perturbation theory with a field and Allen–Feldman sums in our DFT code (102 atoms): 401 s on 16 vCPUs (AMD EPYC)."]}